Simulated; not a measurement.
{"formula": "Sr2Cu(PO4)2", "space_group": "C2/m", "property": "dielectric response", "method": {"name": "r²SCAN finite displacements for the vibrations and the Born charges, by forces and Berry phases, and HSE06 perturbation theory for the electronic permittivity, at 0 K, in its magnetic order and averaged over that order's domains", "program": "dft", "known_error": "In our tests of this method on magnetic insulators in which HSE06 gave a value, most of them with a U, the electronic permittivity was typically 5% from the measured one (12 crystals, whose mean errors reached 10%), and the static one typically 7% (15, many measured at room temperature, whose mean errors reached 21%)."}, "notes": ["Perturbation theory here doesn't take r²SCAN with spin, so the electronic permittivity is HSE06's, on the same structure.", "The indices and the reflectance, at normal incidence, hold well below the gap and above the vibrations, and the polarisability is by Clausius and Mossotti's relation. A single permittivity is a mean over directions, and the single index and the reflectance follow from the mean electronic permittivity. The principal indices are listed lowest first, and the birefringence is their spread.", "Tensors have x along a and y in the plane of a and b, and a Born tensor is that of the atom at its site's listed position, with a row for each direction of the field. An element's sites are numbered in the structure's order.", "The listed frequencies are harmonic, at Γ and transverse, with each degenerate set given once. Stability away from Γ wasn't calculated.", "The remaining notes are on the crystal's structure and ground state.", "r²SCAN can choose the wrong magnetic order, or give one to a crystal that really has none."], "caution": "The crystal's structure or ground state is in some doubt; see the notes after the results.", "values": {"static_permittivity": 6.44, "electronic_permittivity": 2.65, "ionic_permittivity": 3.79, "refractive_index": 1.63, "principal_refractive_indices": [1.583, 1.641, 1.66], "birefringence": 0.077, "reflectance_below_the_gap": 0.057, "electronic_polarisability_Å3_per_formula_unit": 15.7, "static_permittivity_tensor": [[5.61, 0, -0.49], [0, 7.19, 0], [-0.49, 0, 6.53]], "electronic_permittivity_tensor": [[2.64, 0, 0.08], [0, 2.75, 0], [0.08, 0, 2.55]], "born_charges_e": [{"site": "Sr", "mean": 2.47, "tensor": [[2.63, 0, -0.05], [0, 2.2, 0], [-0.07, 0, 2.6]]}, {"site": "Cu", "mean": 1.81, "tensor": [[1.87, 0, 0.46], [0, 2.69, 0], [0.64, 0, 0.87]]}, {"site": "P", "mean": 3.31, "tensor": [[2.77, 0, 0.37], [0, 3.83, 0], [-0.17, 0, 3.31]]}, {"site": "O1", "mean": -1.67, "tensor": [[-1.67, 0, -0.49], [0, -1.65, 0], [-0.32, 0, -1.69]]}, {"site": "O2", "mean": -1.63, "tensor": [[-2.08, 0, 0.24], [0, -1.04, 0], [0.38, 0, -1.76]]}, {"site": "O3", "mean": -1.69, "tensor": [[-1.29, -0.19, -0.15], [-0.19, -2.34, -0.61], [-0.06, -0.51, -1.45]]}], "infrared_active_frequencies_cm-1": [130, 141, 146, 152, 186, 205, 231, 311, 335, 462, 469, 539, 560, 619, 937, 948, 1028, 1106], "permittivity_that_each_adds": [0.29, 0.32, 0.3, 0.43, 0.76, 0.02, 0.42, 0.43, 0.09, 0.01, 0.04, 0.13, 0.05, 0.06, 0.22, 0.01, 0.12, 0.1], "other_optical_frequencies_cm-1": [91, 99, 120, 139, 171, 187, 235, 243, 294, 419, 436, 552, 581, 622, 938, 951, 1064, 1127], "highest_polar_longitudinal_frequency_cm-1": 1170}, "structure": {"cell": {"a": 11.535, "b": 5.081, "c": 6.577, "beta": 106.52}, "sites": [["Sr", "4i", 0.3287, 0, 0.2836], ["Cu", "2a", 0, 0, 0], ["P", "4i", 0.3576, 0, 0.7914], ["O", "4i", 0.2288, 0, 0.6403], ["O", "4i", 0.451, 0, 0.6696], ["O", "8j", 0.1301, 0.2547, 0.061]], "relaxed_in": "r²SCAN", "starting_structure": "a calculated one from the Materials Project"}, "ground_state": {"method": "r²SCAN", "program": "dft", "energy_above_hull_meV_per_atom": 0, "magnetic_order": "antiferromagnetic"}, "notes_on_the_results": {"notes": ["Of the 3.79 that the ions add to the mean permittivity, 0.76 comes from the vibration at 186 cm⁻¹ (kinetic energy 43% Sr, 30% O, 16% Cu and 11% P), 0.43 from that at 152 cm⁻¹ (74% O and 18% Sr) and 0.43 from that at 311 cm⁻¹ (53% O and 45% Cu). The lowest vibration that adds 0.1 or more is at 130 cm⁻¹ (40% Sr, 29% Cu and 28% O), and adds 0.29. The polar vibrations' mean frequency, weighted by what each adds and taken over inverse squares, is 192 cm⁻¹.", "The lowest optical vibration's kinetic energy is 65% Sr and 26% O, and the highest one's 59% O and 41% P.", "The structure's symmetry forbids piezoelectricity.", "For comparison, the crystal was relaxed again and calculated wholly in PBEsol, with a U of 7 eV on Cu. Its volume there is 0.9% smaller. That gives a mean electronic permittivity of 3.07 and a static one of 7.24, with the lowest vibration at 87 cm⁻¹. That relaxation, and any run in PBEsol with phonons or Berry phases, count in this record's times, but not in its values.", "The remaining notes are on the crystal's structure and ground state.", "Without a U, the gap in r²SCAN of a compound with moments on an open d shell can be several times too narrow."]}, "run_times": {"this_property": ["r²SCAN finite-difference Γ-point phonons with their ground state (26 atoms, 48 k-points, spin-polarised): 65 min on 16 vCPUs (AMD EPYC).", "r²SCAN single point with Berry-phase polarisation, 40 runs (26 atoms, 75 k-points, spin-polarised): 99 s to 3.4 min each on 16 vCPUs (AMD EPYC), summing to 1.8 h.", "HSE06 single point (26 atoms, 18 k-points, spin-polarised): 40 s on 16 vCPUs (AMD EPYC).", "HSE06 DFPT permittivity and Born charges with their ground state (26 atoms, 18 k-points, spin-polarised): 16 min on 32 vCPUs (AMD EPYC).", "PBEsol+U single point, 3 runs (26 atoms, spin-polarised): from 7 s (32 k-points) to 14 s (108 k-points) on 16 vCPUs (AMD EPYC), summing to 30 s.", "PBEsol+U search for the lowest filling of the orbitals (26 atoms, 12 k-points, spin-polarised, light settings): 20 s on 4 vCPUs (AMD EPYC).", "PBEsol+U relaxation (26 atoms, 32 k-points, spin-polarised, 7 steps): 17 s on 16 vCPUs (AMD EPYC).", "PBEsol+U single point with band energies, 3 runs (26 atoms, 108 k-points, spin-polarised): from 18 s (bands at 15 k-points) to 52 s (bands at 135 k-points) on 16 vCPUs (AMD EPYC), summing to 1.8 min.", "PBEsol+U DFPT Γ-point phonons, permittivity and Born charges with their ground state (26 atoms, 48 k-points, 96-point k-mesh for the field's response in a reduced basis, spin-polarised): 49 min on 16 vCPUs (AMD EPYC).", "Together these used 69 vCPU-hours."]}}